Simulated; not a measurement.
{"formula": "La2W2O9", "space_group": "P-1", "property": "point defect", "of": {"defect": "interstitial W"}, "method": {"name": "r²SCAN supercell at one k-point, searched from several starting structures in PBEsol, relaxed in VASP, given its energies by single points in our DFT code, corrected for its size, and set against HSE06's band edges", "program": "VASP 6.6.1 for the supercells' structures, with our DFT code for their energies, our DFT code for the band edges and the permittivity, and pydefect 0.10.1 for the correction", "known_error": "This sort of defect wasn't checked systematically, but donors' levels deeper than 0.1 eV were 0.4 eV from measured ones on average, and anion vacancies' 0.6 eV; formation energies were 0.5 eV off for Schottky and Frenkel pairs, nearly all in halides, and a like calculation of neutral oxygen vacancies was 0.8 eV off. All those tests but the oxygen vacancies' had VASP's energies for the supercells, and not our DFT code's. The cells weren't relaxed again in our DFT code, which would usually change the energies only slightly. A capture's relaxation and emission peak are more sensitive to that."}, "notes": ["Charges from +6 to 0 were calculated, in a supercell of 78 atoms whose images lie 9.7 Å apart. There, at one mean-value k-point, away from Γ, VASP relaxed 16 defect structures with PBEsol, and then, with r²SCAN, the best at each charge that the defect held. A relaxation stops, often at its first step in the second functional, once it is predicted to gain under 4 meV more in the first or 8 meV in the second, and that gain is counted. One that runs out of steps may have up to 50 meV left. The size correction (after Kumagai and Oba) uses a static permittivity of 15 to 39 by axis.", "The remaining notes are on the crystal's structure and ground state.", "In a wide-gap oxide of Ti, V, Nb, Ta, Mo or W, the gap in r²SCAN is typically 0 to 15% below the measured edge of absorption, by our tests."], "caution": "Some of these results are doubtful; see the notes after them.", "structure": {"cell": {"a": 7.048, "b": 7.292, "c": 7.304, "alpha": 70.42, "beta": 83.41, "gamma": 84.98}, "sites": [["La", "2i", 0.124, 0.4123, 0.2708], ["La", "2i", 0.3427, 0.8486, 0.742], ["W", "2i", 0.2219, 0.9385, 0.2711], ["W", "2i", 0.3435, 0.3543, 0.7971], ["O", "2i", 0.0091, 0.0955, 0.2288], ["O", "2i", 0.1581, 0.7459, 0.4909], ["O", "2i", 0.1545, 0.354, 0.65], ["O", "2i", 0.1818, 0.5282, 0.9038], ["O", "2i", 0.2275, 0.8181, 0.0887], ["O", "2i", 0.3127, 0.0899, 0.4166], ["O", "2i", 0.3564, 0.1973, 0.0544], ["O", "2i", 0.4786, 0.4649, 0.292], ["O", "2i", 0.4873, 0.1542, 0.7233]], "relaxed_in": "r²SCAN", "starting_structure": "a measured one from the Crystallography Open Database"}, "values": {"host_band_gap_eV": 4.49, "stable_charges": null, "transition_levels": [{"charges": "+6/+5", "above_valence_band_eV": 2.16, "below_conduction_band_eV": 2.33}, {"charges": "+5/+4", "above_valence_band_eV": null, "below_conduction_band_eV": null}, {"charges": "+4/+3", "above_valence_band_eV": null, "below_conduction_band_eV": null}, {"charges": "+3/+2", "above_valence_band_eV": 3.13, "below_conduction_band_eV": 1.36}, {"charges": "+2/+1", "above_valence_band_eV": 3.65, "below_conduction_band_eV": 0.84}, {"charges": "+1/0", "above_valence_band_eV": 3.73, "below_conduction_band_eV": 0.76}], "formation_energy_with_fermi_level_at_valence_band_top_eV": {"+6": -14.68, "+5": -12.52, "+4": null, "+3": -7.15, "+2": -4.03, "+1": -0.37, "0": 3.36}, "formation_energy_with_fermi_level_in_mid_gap_eV": null, "growth_for_these_energies": {"favours_the_defect": "most", "chemical_potentials_from_elements_at_0_K_eV": {"W": 0.0}, "in_equilibrium_with": ["elemental W"]}, "opposite_growth": {"chemical_potentials_from_elements_at_0_K_eV": {"W": -6.65}, "in_equilibrium_with": ["O₂ gas at 1000 K and 1 bar", "solid La₂WO₆ from the Materials Project"], "adds_to_formation_energy_eV": 6.65}, "unpaired_electrons": {"+6": 0, "+5": 1, "+4": 0, "+3": 1, "+2": 0, "+1": 1, "0": 0}, "capture_of_a_carrier": {"charge_before": 6, "captures": "electron", "zero_phonon_line_eV": 2.33, "relaxation_energy_eV": null, "mean_phonon_energy_meV": null, "huang_rhys_factor": null, "classical_barrier_to_nonradiative_capture_eV": null, "emission_peak_if_radiative_eV": null, "emission_width_at_300_K_eV": null}}, "ground_state": {"method": "r²SCAN", "program": "our DFT code", "energy_above_hull_meV_per_atom": 0, "magnetic_order": "none"}, "notes_on_the_results": {"notes": ["Aligned by the mean electrostatic potential, HSE06's valence-band top lies 0.69 eV below r²SCAN's, and its conduction-band bottom 0.41 eV above r²SCAN's, whose gap is 3.39 eV with the supercell's settings. These values leave out spin–orbit coupling, which narrows the ground state's gap by 0.02 eV. Unless it is said below, a deep level stays put while those edges move, so its depth changes by that edge's shift.", "The formation energies and levels are from single points in our DFT code with r²SCAN, at the same k-point, on the structures that VASP relaxed: the perfect cell's and the defect's at charges of +6, +5, +4, +3, +2, +1 and 0. The elements' energies are our DFT code's too, as the chemical potentials are. The structures, the spins, the orbitals that decide which states count and the relaxation that follows a capture are VASP's. So are r²SCAN's own gap and band edges above, and the energy by which the perfect crystal traps a carrier, which therefore compares only roughly with the energies here.", "At a charge of +3, with one unpaired electron and 54% of the atoms' spin on one W, it has 5 O at 1.89 to 2.02 Å. At a charge of +5, with one unpaired electron and 55% of the atoms' spin on one W, it has 5 O at 1.81 to 1.94 Å, and one O atom has moved 0.8 Å towards it. At a charge of +2, it has 5 O at 1.97 to 2.02 Å. At a charge of +6, it has 5 O at 1.80 to 1.89 Å, and one O atom has moved 0.9 Å towards it. At a charge of +1, with one unpaired electron and 76% of the atoms' spin on four W, it has 5 O at 2.00 to 2.03 Å.", "At a charge of +4 it or the atoms near it can rearrange, but the best such structure that was found misses being stable by 0.52 eV where it comes nearest: it has 6 O at 1.96 to 2.12 Å.", "At a charge of +6 the defect can capture an electron from the conduction-band bottom, which frees 2.33 eV. The energy that the atoms then give to phonons is uncertain, since before they move the captured carrier may lie partly in a band, so it isn't given, and nor is what follows from it. Any error in HSE06's gap passes into these energies. The electron is taken from its band's edge, though by this method it first traps itself in this crystal, by 0.61 eV, which would lower the zero-phonon line by as much.", "Where W has a partly filled d or f shell, its levels are less sure, since r²SCAN misplaces such a shell. No run was made at a negative charge, since the search stops where PBEsol shows no level of the defect's own for more electrons, so such a state isn't ruled out. At a charge of +6 the correction for the cell's size is 3.6 eV. It takes the charge as a point, and hasn't been tested here at so high a charge, so what rests on that state is less sure than usual.", "The closed shell at a charge of +4 came out unstable beside a stable open one, from whose structure it wasn't started. So a lower form or spin of it may have been missed, and its energy and levels aren't settled. That charge may be the lowest in mid-gap, so the energy there isn't settled.", "These numbers aren't settled, and are only for information. The charges that came out stable are +6, +5, +3, +2, +1 and 0. With the Fermi level at the valence-band top, the formation energy came out at −9.32 eV at a charge of +4. Counted from the valence-band top, the runs put the level (+5/+3) at 2.69 eV. In mid-gap the formation energy came out at −1.30 eV.", "O₂ is taken as no richer than at 1000 K and 1 bar, and all else is at 0 K. With the Fermi level less than 2.50 eV above the valence-band top its energy is below zero, so it would form until it had pushed the Fermi level back.", "The size correction reaches 3.6 eV, so the energy at a charge of +6, +5 and +4 is less sure. The charge +1 is stable by only 0.04 eV, which is within this method's error, so it may not be stable at all. Its structure at a charge of 0 isn't described here, and may differ by bonds that are broken or made. Each charge's spin was chosen in PBEsol, at a k-point that splits degenerate levels, so a higher one may be the true one. Only its likeliest places were calculated, so a lower one may have been missed. Only the nearest neighbours are listed, so longer bonds may be left out. In such a compound of W, HSE06's gap may be too wide as well as too narrow, and the levels' depths err with it. The edges' error also passes into the formation energies of charged states, and of those with a shallow or localised carrier.", "Another form of this crystal is 4 meV per atom lower, so this one may be unstable to a distortion that this supercell can't hold."]}, "run_times": {"this_property": ["Our DFT code, r²SCAN single point, 9 runs: from 26 s (26 atoms, 36 k-points) to 2.0 min (79 atoms, 1 k-point, spin-polarised, charged cell) on 4 vCPUs (Intel Xeon), summing to 9.4 min.", "Our DFT code, HSE06 single point with band energies (26 atoms, 3×3×3 k-mesh, bands at 1 k-point): 2.2 min on 16 vCPUs (AMD EPYC).", "Our DFT code, r²SCAN single point with band energies (26 atoms, 60 k-points, bands at 4 k-points): 65 s on 4 vCPUs (Intel Xeon Platinum 8259CL).", "Our DFT code, r²SCAN DFPT Γ-point phonons, permittivity and Born charges with their ground state (26 atoms, 36 k-points, further k-points of its own for the field's response): 6 s on one H100 GPU.", "pydefect, finite-size charge corrections, 22 runs: 1 to 4 s each on 4 vCPUs (AMD EPYC), summing to 63 s.", "Its runs, timed or not, include those on the perfect crystal, and any on an element, but not those behind its hull of competing phases."]}}